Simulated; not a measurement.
{"formula": "SrCa2Zn2", "space_group": "Cmmm", "property": "orbital make-up of the electronic states", "method": {"name": "r²SCAN, with Löwdin's projections of the states", "program": "our DFT code", "known_error": "In our tests on 61 crystals, our DFT code and VASP agreed within 0.05 eV on a centre and 1 point on a share nine times in ten, but another choice of orbitals often changes a share by 10 to 60% of itself, and typically moves a centre by 0.1 eV, or by 0.3 for an early metal's d and 0.7 for a metal's p."}, "notes": ["Our DFT code projects the states on free atoms' orbitals, made orthogonal by Löwdin's method, and our own script averages over energy, so counts and shares are approximate.", "A shell's centre is the mean energy of the middle 80% of its filled states, over all its element's atoms, and its marks are the means around their 10% and 90% points. Its count includes its share of the bonds, so a formally empty shell has one too.", "In our tests against measurement (in arXiv:1505.05245 and arXiv:2007.11150), r²SCAN put the d states of Zn and Cd 1.6 to 3.2 eV too high.", "Energies are from the Fermi level, and states are counted down to −17 eV. A shell may have gaps between its marks, so its centre is a mean and needn't be a level. Weight in a distant band can pull a mark far out, and the centre too.", "Densities of states are of both spins, and are converged to about 5%, except beside narrow peaks and in dips. Those at the Fermi level are averaged over about 0.1 eV, so beside a steep edge they take in its tail.", "The rest of the states lies in shells that aren't named, such as most elements' outer s, or in no orbital, as between the atoms. Most metals' empty p shells aren't projected on, so their neighbours' counts and shares take in part of that weight.", "The empty d shells of Sr and Ca are projected on for the shares, and not for the counts.", "The d shells of Sr and Ca are wide enough to take in part of the neighbours' states, so their weight at the Fermi level can be too high."], "values": {"filled_shells": {"Zn 3d": {"electrons_per_atom": 10.0, "centre_eV": -7.34, "lower_mark_eV": -7.6, "upper_mark_eV": -7.1}}, "states_at_the_fermi_level_per_eV_per_atom": 0.78, "mean_states_per_eV_per_atom_in_ranges_from_the_fermi_level": {"−1.5 to 0 eV": 0.57, "−0.3 to 0 eV": 0.81, "0 to 0.3 eV": 0.83, "0 to 1.5 eV": 0.96}, "shares_at_the_fermi_level_percent": {"Ca 3d": 33, "Sr 4d": 28, "the rest": 39}, "states_at_the_fermi_level_per_eV_per_atom_of_its_element": {"Sr 4d": 1.09, "Ca 3d": 0.63, "Zn 3d": 0.005}}, "structure": {"cell": {"a": 4.402, "b": 16.538, "c": 4.371}, "sites": [["Sr", "2a", 0, 0, 0], ["Ca", "4j", 0, 0.3439, 0.5], ["Zn", "4i", 0, 0.2079, 0]], "relaxed_in": "r²SCAN", "starting_structure": "a calculated one from the Alexandria database"}, "ground_state": {"method": "r²SCAN", "program": "our DFT code", "energy_above_hull_meV_per_atom": 11, "magnetic_order": "none"}, "notes_on_the_results": {"notes": ["Within 1.5 eV of the Fermi level the density of states, per eV and atom and averaged over about 0.1 eV, is highest (1.12) at +0.80 eV. Within 1.5 eV of the Fermi level it is lowest (0.27) at −1.45 eV."]}, "run_times": {"this_property": ["Our DFT code, r²SCAN single point with density of states, 2 runs (5 atoms, 8×8×8 k-mesh, 3,840-point k-mesh for the density of states): 19 to 21 s each on 16 vCPUs (AMD EPYC).", "Of these, the runs added for the analysis of the shells (methods run: r²SCAN) used 5.1 vCPU-minutes.", "Of these, the runs added for the analysis of the Fermi level (methods run: r²SCAN) used 5.6 vCPU-minutes.", "A calculation may also rest on runs that weren't added for it."]}}